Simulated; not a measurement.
{"formula": "Fe6Co2N", "space_group": "I4/mmm", "property": "orbital make-up of the electronic states", "method": {"name": "r²SCAN, with Löwdin's projections of the states", "program": "our DFT code", "known_error": "In our tests on 61 crystals, our DFT code and VASP agreed within 0.05 eV on a centre and 1 point on a share nine times in ten, but another choice of orbitals often changes a share by 10 to 60% of itself, and typically moves a centre by 0.1 eV, or by 0.3 for an early metal's d and 0.7 for a metal's p."}, "notes": ["Our DFT code projects the states on free atoms' orbitals, made orthogonal by Löwdin's method, and our own script averages over energy, so counts and shares are approximate.", "A shell's centre is the mean energy of the middle 80% of its filled states, over all its element's atoms, and its marks are the means around their 10% and 90% points. Its count includes its share of the bonds, so a formally empty shell has one too.", "What a shell has below the lowest energy that is counted, as in the 2s bands of N, O and F, is left out, so its count can be short.", "Energies are from the Fermi level, and states are counted down to −12 eV. A shell may have gaps between its marks, so its centre is a mean and needn't be a level. Weight in a distant band can pull a mark far out, and the centre too.", "Densities of states are of both spins, and are converged to about 5%, except beside narrow peaks and in dips. Those at the Fermi level are averaged over about 0.1 eV, so beside a steep edge they take in its tail.", "The rest of the states lies in shells that aren't named, such as most elements' outer s, or in no orbital, as between the atoms. Most metals' empty p shells aren't projected on, so their neighbours' counts and shares take in part of that weight.", "The remaining notes are on the crystal's structure and ground state.", "r²SCAN can give a metal moments that are too large, or that the real one lacks, and can choose the wrong order."], "values": {"filled_shells": {"Fe 3d": {"electrons_per_atom": 6.6, "centre_eV": -3.11, "lower_mark_eV": -5.4, "upper_mark_eV": -1.2}, "Co 3d": {"electrons_per_atom": 7.7, "centre_eV": -2.83, "lower_mark_eV": -4.7, "upper_mark_eV": -1.3}, "N 2p": {"electrons_per_atom": 4.4, "centre_eV": -6.72, "lower_mark_eV": -8.2, "upper_mark_eV": -2.0}}, "states_at_the_fermi_level_per_eV_per_atom": 0.42, "mean_states_per_eV_per_atom_in_ranges_from_the_fermi_level": {"−1.5 to 0 eV": 0.64, "−0.3 to 0 eV": 0.33, "0 to 0.3 eV": 0.49, "0 to 1.5 eV": 0.88}, "shares_at_the_fermi_level_percent": {"Fe 3d": 62, "Co 3d": 10, "N 2p": 7, "the rest": 21}, "states_at_the_fermi_level_per_eV_per_atom_of_its_element": {"Fe 3d": 0.39, "Co 3d": 0.2, "N 2p": 0.27}}, "structure": {"cell": {"a": 5.746, "c": 6.107}, "sites": [["Fe", "4e", 0, 0, 0.2985], ["Fe", "8h", 0.2425, 0.2425, 0], ["Co", "4d", 0, 0.5, 0.25], ["N", "2a", 0, 0, 0]], "relaxed_in": "r²SCAN", "starting_structure": "a calculated one from the Open Quantum Materials Database"}, "ground_state": {"method": "r²SCAN", "program": "our DFT code", "energy_above_hull_meV_per_atom": 67, "magnetic_order": "ferromagnetic"}, "notes_on_the_results": {"notes": ["Within 1.5 eV of the Fermi level the density of states, per eV and atom and averaged over about 0.1 eV, is highest (1.41) at the lower end of that range. Within 1.5 eV of the Fermi level it is lowest (0.28) at −0.25 eV."]}, "run_times": {"this_property": ["Our DFT code, r²SCAN single point with density of states (9 atoms, 9×9×9 k-mesh, 16×16×16 k-mesh for the density of states, spin-polarised): 32 s on 16 vCPUs (AMD EPYC)."]}}